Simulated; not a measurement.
{"formula": "CuCr2Se4", "space_group": "Fd-3m", "property": "surface energy and work function", "of": {"face": "(1 1 0)", "terminations": ["Se, with Cr at 0.10 Å beneath it as cut", "CuCrSe2, with Se at 1.73 Å beneath it as cut"]}, "method": {"name": "r²SCAN on a slab", "program": "dft", "known_error": "In our r²SCAN tests on four faces of Fe and Ni, work functions were 0.25 to 1.0 eV too low, and Fe's mean surface energy matched measurement; other magnets' are untested."}, "notes": ["The slab was started in the crystal's magnetic order, and no other was tried at the face.", "The surface stress is rough: in our test on one face of a metal, it went from 0.8 to 1.9 N/m with the mesh and the thickness.", "The moments are sizes, for each element's outermost atoms, however deep those lie. Each is within a sphere whose radius is about 0.4 of its atom's shortest bond, so a change in that bond at the face changes the value by that alone.", "The cut breaks 10.5 Cr–Se (2.52 Å) and 2.6 Cu–Se (2.37 Å) bonds per nm², for the two new faces together.", "The slab's two sides differ, so its energy and stress are their means, and any pair of numbers is in the order of the terminations.", "The slab is bare and stoichiometric. A learned potential (PET-OMat) chose its cut and starting positions, from which r²SCAN relaxed it, with its middle held. A reconstruction may have been missed, and no other thickness was tried.", "The remaining notes are on the crystal's structure and ground state.", "Without a U, r²SCAN can turn an insulating sulfide or selenide with moments into a metal, as r²SCAN did GaV₄S₈ in our tests, though most such metals had no gap in HSE06 either.", "r²SCAN can give a metal moments that are too large, or that the real one lacks, and can choose the wrong order."], "structure": {"origin_choice": 2, "cell": {"a": 10.375}, "sites": [["Cu", "8a", 0.125, 0.125, 0.125], ["Cr", "16d", 0.5, 0.5, 0.5], ["Se", "32e", 0.2571, 0.2571, 0.2571]], "relaxed_in": "r²SCAN", "starting_structure": "a measured one from the Crystallography Open Database", "slab": {"atoms": 42, "thickness_A": 11.0, "surface_cell": {"a": 7.34, "b": 10.37, "gamma": 90.0}}}, "values": {"mean_surface_energy_J_per_m2": 0.85, "work_function_eV": [5.72, 5.55], "mean_tensile_surface_stress_averaged_over_directions_N_per_m": 0.6, "outer_atoms_move_out_from_slab_middle_A": [{"Se": 0.21}, {"Cu": -0.55, "Cr": -0.3, "Se": 0.18}], "moment_within_spheres_of_topmost_atoms_μB": [{"Cr": 2.49}, {"Cr": 2.91}], "their_moment_within_spheres_in_the_crystal_μB": [{"Cr": 2.86}, {"Cr": 2.86}]}, "ground_state": {"method": "r²SCAN", "program": "dft", "energy_above_hull_meV_per_atom": 0, "magnetic_order": "ferromagnetic"}, "notes_on_the_results": {"notes": ["Another cut of this face gives 0.87 J/m², as the mean of its two sides."]}, "run_times": {"this_property": ["The learned potential PET-OMat, first guess at the structure, which DFT may not use (14 atoms): 11 s on 4 vCPUs (AMD EPYC).", "The learned potential PET-OMat, screening and relaxations of candidate slabs, 3 runs (at most 96 atoms): from 1.9 min (1 face) to 3.7 min (7 faces) on 16 vCPUs (AMD EPYC), summing to 7.5 min.", "r²SCAN relaxation in a fixed cell (28 atoms, 25 k-points, spin-polarised, cell with vacuum, 4 steps): 1.8 min on 4 vCPUs (AMD EPYC 9R45).", "r²SCAN relaxation in a fixed cell, 4 runs (spin-polarised, cell with vacuum): from 72 s (28 atoms, 25 k-points, 5 steps) to 15 min (84 atoms, 12 k-points, 5 steps) on 16 vCPUs, summing to 20 min.", "r²SCAN single point, 2 runs (spin-polarised, cell with vacuum): 6 s (28 atoms, 64 k-points) and 8 s (56 atoms, 40 k-points) on one H100 GPU.", "r²SCAN single point, 8 runs (spin-polarised): from 69 s (14 atoms, 832 k-points) to 17 min (84 atoms, 24 k-points, cell with vacuum) on 16 vCPUs, summing to 31 min.", "Together these used 16 vCPU-hours and 15 s of an H100.", "These runs were for 5 cuts of its faces together."]}}